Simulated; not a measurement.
{"series": "N atoms in place of O in amorphous In–Ga–Zn oxides with Ga:Zn = 1:2", "what_changes": "In's share of the cations, and the rate of cooling where the members' names differ in it", "about": "These values are gathered from the members' own records, and the series may have further members that aren't given here. A pair of members is compared in the methods that have both. The methods disagree on it if two put it in opposite orders, each by more than any stated margin, and it's otherwise too close to tell if one is within that margin. Signs are counted likewise. A percentage is null where the mean size is within the margin. Agreement between methods doesn't show that they're right.", "quantities": [{"quantity": "the mean over sites of the level (+1/−1) from the conduction edge, in eV", "methods_and_checks": ["Plane-wave PAW DFT in our DFT code, in periodic amorphous cells of about 72 metal atoms that a learned potential quenched and r²SCAN relaxed. r²SCAN found the structures, and the hybrids are single points there. DD-PBE0 has 1/ε∞ of exact exchange, and HISS is a double range-separated hybrid. Each site is an O that was chosen at random, apart from its cell's others. \"HSE06, relaxed\" is no single point, but has each structure converged again in HSE06. At each charge DFT relaxed starting structures about the site. Where a first round of those gave a form of the wanted sort, with an even number of electrons, a learned potential proposed more. The lowest form of that sort was taken, which needn't be the lowest in the cell. Where hops were searched, it then settled, step by step, into any lower minimum that it reaches with its charge kept, either over less than 0.2 eV or, if that minimum is no hop away, by a way no higher than its lowest hop. The film wasn't annealed about it. At −1 it's the ion N³⁻ at the chosen O's site, or within 2.5 Å of it. At 0 that N has one hole, and at +1 it's bonded to a neighbouring O, wherever the two then lie. A lone N with two holes, or one that is bonded to several O, wasn't searched. A single hole counts as trapped if two atoms have at least 0.45 of its spin in r²SCAN, by Hirshfeld's moments. r²SCAN tends to spread a hole, and to distort the film too little about it. It may find none where a hybrid would, and the hybrids' single points may bind one too weakly. That, or a missed form, would make the correlation energy U too low. A formation energy has the Fermi level at the same method's conduction edge, counts N from ½N₂ and O from ½O₂ at rest, and has Kumagai and Oba's correction for a charge's images. A level (q/q′) is the Fermi level at which those charges' lowest forms tie. Unless they say otherwise, levels are counted from the same method's conduction edge in the perfect cell, with its atoms at rest, so a positive one is in the band. The valence edge is that cell's highest filled level, and a level under it means that the holes would rather be in the band. Two charges' forms may lie at different places, and what is calculated from both then includes the energy of that move. A site that has no such form, as one that traps nothing, has no value. Two sites that lead to one form count once. The methods share their sites, so they can agree on a difference that is only the sites' scatter. At 30 sites of ten such defects in three compositions, r²SCAN's search was repeated with up to twice the starts and other random shakes. Of their 55 forms, 51 kept their energy within 0.05 eV. The other four differed by 0.3 to 0.5 eV (20 to 35% of r²SCAN's mean gap), two each way, so a search can miss a lower form. In cells four times as large, relaxed again in r²SCAN at the lower cutoff and with no new search, 55 formation energies moved by 0.13 eV, and 39 levels by 0.12 (root mean squares; both about 9% of that gap). Those of charged added O, of two holes and of two trapped electrons moved by up to 0.5. At the same structures, 16 r²SCAN levels differed in VASP by 0.04 eV, and 47 formation energies by 0.08 (root mean squares; 3 and 6% of that gap). From each method's conduction edge, 27 two-electron levels of added O, and of N, F or Cl in an O's place, lay on average 0.60 eV higher in r²SCAN than in the RPA with G₀W₀'s edge, and 0.42 higher in HSE06 (20 and 14% of G₀W₀'s gap). DD-PBE0's and HISS's differed from the RPA's by 2 and 4% of it (root mean squares). No energy or level of this defect in an amorphous film was compared with a measurement, so those and their trends with composition are unchecked. In crystals, the enthalpies of making Zn₃N₂, GaN and InN from their metals' oxides and N₂, with O₂ given off, were compared with measured ones, at 298 K and with r²SCAN's harmonic modes. HSE06's were 8% too low (0.39 eV for each N; a root mean square), which misses our bar of 0.2 eV, DD-PBE0's 8%, r²SCAN's 6% and HISS's 3%. HSE06's changes between metals were off by 22% of the measured changes, within our bar of 50%. In crystalline ZnO, the (0/−1) level's depth under the conduction edge was compared with a measured optical threshold. HSE06's was 45% too shallow (0.95 eV), which misses our bar of 0.3 eV, r²SCAN's 72%, DD-PBE0's 30% and HISS's 27%, though a threshold can overstate a level's depth. There HSE06 puts most of the neutral form's hole on N, as is observed. The level's change between oxides is unchecked. HSE06's gap of amorphous InGaZnO₄ is 21% under measured ones, and DD-PBE0's and HISS's are 8 to 9% over."], "members": [{"member": "In:Ga:Zn = 0:1:2, cooled at 30 K/ps", "note": "Over 14 of 14 sites, with a standard error of about 0.07.", "r²SCAN": -1.01, "HSE06": -1.26, "DD-PBE0": -1.77, "HISS": -1.65, "HSE06, relaxed": -1.27}, {"member": "In:Ga:Zn = 1:1:2, cooled at 30 K/ps", "note": "Over 16 of 16 sites, with a standard error of about 0.08.", "r²SCAN": -0.83, "HSE06": -1.04, "DD-PBE0": -1.47, "HISS": -1.47, "HSE06, relaxed": -1.07}, {"member": "In:Ga:Zn = 2:1:2, cooled at 10 K/ps", "note": "Over 12 of 14 sites, with a standard error of about 0.08.", "r²SCAN": -0.47, "HSE06": -0.64, "DD-PBE0": -1.01, "HISS": -1.05, "HSE06, relaxed": -0.67}, {"member": "In:Ga:Zn = 3:1:2, cooled at 10 K/ps", "note": "Over 13 of 14 sites, with a standard error of about 0.06.", "r²SCAN": -0.4, "HSE06": -0.54, "DD-PBE0": -0.89, "HISS": -0.95, "HSE06, relaxed": -0.58}], "agreement": {"margin": 0.12, "all methods": {"on_each_member's_sign": {"agree": 4, "disagree": 0}, "on_each_pair's_order": {"agree": 5, "disagree": 0, "too_close_to_tell": 1}}, "HSE06 against r²SCAN": {"on_each_member's_sign": {"agree": 4, "disagree": 0}, "on_each_pair's_order": {"agree": 5, "disagree": 0, "too_close_to_tell": 1}, "mean_difference": -0.193, "mean_absolute_difference_as_percent_of_the_mean_size": 28.4, "mean_absolute_difference_in_changes_between_members_as_percent_of_their_mean_size": 16.9}, "DD-PBE0 against r²SCAN": {"on_each_member's_sign": {"agree": 4, "disagree": 0}, "on_each_pair's_order": {"agree": 5, "disagree": 0, "too_close_to_tell": 1}, "mean_difference": -0.608, "mean_absolute_difference_as_percent_of_the_mean_size": 89.7, "mean_absolute_difference_in_changes_between_members_as_percent_of_their_mean_size": 41.6}, "HISS against r²SCAN": {"on_each_member's_sign": {"agree": 4, "disagree": 0}, "on_each_pair's_order": {"agree": 5, "disagree": 0, "too_close_to_tell": 1}, "mean_difference": -0.603, "mean_absolute_difference_as_percent_of_the_mean_size": 88.9, "mean_absolute_difference_in_changes_between_members_as_percent_of_their_mean_size": 15.1}, "HSE06, relaxed against r²SCAN": {"on_each_member's_sign": {"agree": 4, "disagree": 0}, "on_each_pair's_order": {"agree": 5, "disagree": 0, "too_close_to_tell": 1}, "mean_difference": -0.22, "mean_absolute_difference_as_percent_of_the_mean_size": 32.5, "mean_absolute_difference_in_changes_between_members_as_percent_of_their_mean_size": 12.8}}}, {"quantity": "the mean over sites of the level (+1/0) from the conduction edge, in eV", "methods_and_checks": ["Plane-wave PAW DFT in our DFT code, in periodic amorphous cells of about 72 metal atoms that a learned potential quenched and r²SCAN relaxed. r²SCAN found the structures, and the hybrids are single points there. DD-PBE0 has 1/ε∞ of exact exchange, and HISS is a double range-separated hybrid. Each site is an O that was chosen at random, apart from its cell's others. \"HSE06, relaxed\" is no single point, but has each structure converged again in HSE06. At each charge DFT relaxed starting structures about the site. Where a first round of those gave a form of the wanted sort, with an even number of electrons, a learned potential proposed more. The lowest form of that sort was taken, which needn't be the lowest in the cell. Where hops were searched, it then settled, step by step, into any lower minimum that it reaches with its charge kept, either over less than 0.2 eV or, if that minimum is no hop away, by a way no higher than its lowest hop. The film wasn't annealed about it. At −1 it's the ion N³⁻ at the chosen O's site, or within 2.5 Å of it. At 0 that N has one hole, and at +1 it's bonded to a neighbouring O, wherever the two then lie. A lone N with two holes, or one that is bonded to several O, wasn't searched. A single hole counts as trapped if two atoms have at least 0.45 of its spin in r²SCAN, by Hirshfeld's moments. r²SCAN tends to spread a hole, and to distort the film too little about it. It may find none where a hybrid would, and the hybrids' single points may bind one too weakly. That, or a missed form, would make the correlation energy U too low. A formation energy has the Fermi level at the same method's conduction edge, counts N from ½N₂ and O from ½O₂ at rest, and has Kumagai and Oba's correction for a charge's images. A level (q/q′) is the Fermi level at which those charges' lowest forms tie. Unless they say otherwise, levels are counted from the same method's conduction edge in the perfect cell, with its atoms at rest, so a positive one is in the band. The valence edge is that cell's highest filled level, and a level under it means that the holes would rather be in the band. Two charges' forms may lie at different places, and what is calculated from both then includes the energy of that move. A site that has no such form, as one that traps nothing, has no value. Two sites that lead to one form count once. The methods share their sites, so they can agree on a difference that is only the sites' scatter. At 30 sites of ten such defects in three compositions, r²SCAN's search was repeated with up to twice the starts and other random shakes. Of their 55 forms, 51 kept their energy within 0.05 eV. The other four differed by 0.3 to 0.5 eV (20 to 35% of r²SCAN's mean gap), two each way, so a search can miss a lower form. In cells four times as large, relaxed again in r²SCAN at the lower cutoff and with no new search, 55 formation energies moved by 0.13 eV, and 39 levels by 0.12 (root mean squares; both about 9% of that gap). Those of charged added O, of two holes and of two trapped electrons moved by up to 0.5. At the same structures, 16 r²SCAN levels differed in VASP by 0.04 eV, and 47 formation energies by 0.08 (root mean squares; 3 and 6% of that gap). From each method's conduction edge, 27 two-electron levels of added O, and of N, F or Cl in an O's place, lay on average 0.60 eV higher in r²SCAN than in the RPA with G₀W₀'s edge, and 0.42 higher in HSE06 (20 and 14% of G₀W₀'s gap). DD-PBE0's and HISS's differed from the RPA's by 2 and 4% of it (root mean squares). No energy or level of this defect in an amorphous film was compared with a measurement, so those and their trends with composition are unchecked. In crystals, the enthalpies of making Zn₃N₂, GaN and InN from their metals' oxides and N₂, with O₂ given off, were compared with measured ones, at 298 K and with r²SCAN's harmonic modes. HSE06's were 8% too low (0.39 eV for each N; a root mean square), which misses our bar of 0.2 eV, DD-PBE0's 8%, r²SCAN's 6% and HISS's 3%. HSE06's changes between metals were off by 22% of the measured changes, within our bar of 50%. In crystalline ZnO, the (0/−1) level's depth under the conduction edge was compared with a measured optical threshold. HSE06's was 45% too shallow (0.95 eV), which misses our bar of 0.3 eV, r²SCAN's 72%, DD-PBE0's 30% and HISS's 27%, though a threshold can overstate a level's depth. There HSE06 puts most of the neutral form's hole on N, as is observed. The level's change between oxides is unchecked. HSE06's gap of amorphous InGaZnO₄ is 21% under measured ones, and DD-PBE0's and HISS's are 8 to 9% over."], "members": [{"member": "In:Ga:Zn = 0:1:2, cooled at 30 K/ps", "note": "Over 14 of 14 sites, with a standard error of about 0.11.", "r²SCAN": -1.3, "HSE06": -1.38, "DD-PBE0": -1.92, "HISS": -1.89, "HSE06, relaxed": -1.4}, {"member": "In:Ga:Zn = 1:1:2, cooled at 30 K/ps", "note": "Over 15 of 16 sites, with a standard error of about 0.13.", "r²SCAN": -1.02, "HSE06": -1.07, "DD-PBE0": -1.52, "HISS": -1.62, "HSE06, relaxed": -1.1}, {"member": "In:Ga:Zn = 2:1:2, cooled at 10 K/ps", "note": "Over 14 of 14 sites, with a standard error of about 0.11.", "r²SCAN": -0.57, "HSE06": -0.58, "DD-PBE0": -0.96, "HISS": -1.11}, {"member": "In:Ga:Zn = 3:1:2, cooled at 10 K/ps", "note": "Over 13 of 14 sites, with a standard error of about 0.14.", "r²SCAN": -0.51, "HSE06": -0.5, "DD-PBE0": -0.86, "HISS": -1.04, "HSE06, relaxed": -0.53}], "agreement": {"margin": 0.2, "all methods": {"on_each_member's_sign": {"agree": 4, "disagree": 0}, "on_each_pair's_order": {"agree": 5, "disagree": 0, "too_close_to_tell": 1}}, "HSE06 against r²SCAN": {"on_each_member's_sign": {"agree": 4, "disagree": 0}, "on_each_pair's_order": {"agree": 5, "disagree": 0, "too_close_to_tell": 1}, "mean_difference": -0.0325, "mean_absolute_difference_as_percent_of_the_mean_size": 4.4, "mean_absolute_difference_in_changes_between_members_as_percent_of_their_mean_size": 11.0}, "DD-PBE0 against r²SCAN": {"on_each_member's_sign": {"agree": 4, "disagree": 0}, "on_each_pair's_order": {"agree": 5, "disagree": 0, "too_close_to_tell": 1}, "mean_difference": -0.465, "mean_absolute_difference_as_percent_of_the_mean_size": 54.7, "mean_absolute_difference_in_changes_between_members_as_percent_of_their_mean_size": 32.6}, "HISS against r²SCAN": {"on_each_member's_sign": {"agree": 4, "disagree": 0}, "on_each_pair's_order": {"agree": 5, "disagree": 0, "too_close_to_tell": 1}, "mean_difference": -0.565, "mean_absolute_difference_as_percent_of_the_mean_size": 66.5, "mean_absolute_difference_in_changes_between_members_as_percent_of_their_mean_size": 9.2}, "HSE06, relaxed against r²SCAN": {"on_each_member's_sign": {"agree": 3, "disagree": 0}, "on_each_pair's_order": {"agree": 3, "disagree": 0}, "mean_difference": -0.0667, "mean_absolute_difference_as_percent_of_the_mean_size": 7.1, "mean_absolute_difference_in_changes_between_members_as_percent_of_their_mean_size": 10.1}}}, {"quantity": "the mean over sites of the level (0/−1) from the conduction edge, in eV", "methods_and_checks": ["Plane-wave PAW DFT in our DFT code, in periodic amorphous cells of about 72 metal atoms that a learned potential quenched and r²SCAN relaxed. r²SCAN found the structures, and the hybrids are single points there. DD-PBE0 has 1/ε∞ of exact exchange, and HISS is a double range-separated hybrid. Each site is an O that was chosen at random, apart from its cell's others. \"HSE06, relaxed\" is no single point, but has each structure converged again in HSE06. At each charge DFT relaxed starting structures about the site. Where a first round of those gave a form of the wanted sort, with an even number of electrons, a learned potential proposed more. The lowest form of that sort was taken, which needn't be the lowest in the cell. Where hops were searched, it then settled, step by step, into any lower minimum that it reaches with its charge kept, either over less than 0.2 eV or, if that minimum is no hop away, by a way no higher than its lowest hop. The film wasn't annealed about it. At −1 it's the ion N³⁻ at the chosen O's site, or within 2.5 Å of it. At 0 that N has one hole, and at +1 it's bonded to a neighbouring O, wherever the two then lie. A lone N with two holes, or one that is bonded to several O, wasn't searched. A single hole counts as trapped if two atoms have at least 0.45 of its spin in r²SCAN, by Hirshfeld's moments. r²SCAN tends to spread a hole, and to distort the film too little about it. It may find none where a hybrid would, and the hybrids' single points may bind one too weakly. That, or a missed form, would make the correlation energy U too low. A formation energy has the Fermi level at the same method's conduction edge, counts N from ½N₂ and O from ½O₂ at rest, and has Kumagai and Oba's correction for a charge's images. A level (q/q′) is the Fermi level at which those charges' lowest forms tie. Unless they say otherwise, levels are counted from the same method's conduction edge in the perfect cell, with its atoms at rest, so a positive one is in the band. The valence edge is that cell's highest filled level, and a level under it means that the holes would rather be in the band. Two charges' forms may lie at different places, and what is calculated from both then includes the energy of that move. A site that has no such form, as one that traps nothing, has no value. Two sites that lead to one form count once. The methods share their sites, so they can agree on a difference that is only the sites' scatter. At 30 sites of ten such defects in three compositions, r²SCAN's search was repeated with up to twice the starts and other random shakes. Of their 55 forms, 51 kept their energy within 0.05 eV. The other four differed by 0.3 to 0.5 eV (20 to 35% of r²SCAN's mean gap), two each way, so a search can miss a lower form. In cells four times as large, relaxed again in r²SCAN at the lower cutoff and with no new search, 55 formation energies moved by 0.13 eV, and 39 levels by 0.12 (root mean squares; both about 9% of that gap). Those of charged added O, of two holes and of two trapped electrons moved by up to 0.5. At the same structures, 16 r²SCAN levels differed in VASP by 0.04 eV, and 47 formation energies by 0.08 (root mean squares; 3 and 6% of that gap). From each method's conduction edge, 27 two-electron levels of added O, and of N, F or Cl in an O's place, lay on average 0.60 eV higher in r²SCAN than in the RPA with G₀W₀'s edge, and 0.42 higher in HSE06 (20 and 14% of G₀W₀'s gap). DD-PBE0's and HISS's differed from the RPA's by 2 and 4% of it (root mean squares). No energy or level of this defect in an amorphous film was compared with a measurement, so those and their trends with composition are unchecked. In crystals, the enthalpies of making Zn₃N₂, GaN and InN from their metals' oxides and N₂, with O₂ given off, were compared with measured ones, at 298 K and with r²SCAN's harmonic modes. HSE06's were 8% too low (0.39 eV for each N; a root mean square), which misses our bar of 0.2 eV, DD-PBE0's 8%, r²SCAN's 6% and HISS's 3%. HSE06's changes between metals were off by 22% of the measured changes, within our bar of 50%. In crystalline ZnO, the (0/−1) level's depth under the conduction edge was compared with a measured optical threshold. HSE06's was 45% too shallow (0.95 eV), which misses our bar of 0.3 eV, r²SCAN's 72%, DD-PBE0's 30% and HISS's 27%, though a threshold can overstate a level's depth. There HSE06 puts most of the neutral form's hole on N, as is observed. The level's change between oxides is unchecked. HSE06's gap of amorphous InGaZnO₄ is 21% under measured ones, and DD-PBE0's and HISS's are 8 to 9% over."], "members": [{"member": "In:Ga:Zn = 0:1:2, cooled at 30 K/ps", "note": "Over 14 of 14 sites, with a standard error of about 0.09.", "r²SCAN": -0.72, "HSE06": -1.13, "DD-PBE0": -1.62, "HISS": -1.41, "HSE06, relaxed": -1.14}, {"member": "In:Ga:Zn = 1:1:2, cooled at 30 K/ps", "note": "Over 15 of 16 sites, with a standard error of about 0.08.", "r²SCAN": -0.65, "HSE06": -1.03, "DD-PBE0": -1.44, "HISS": -1.33, "HSE06, relaxed": -1.06}, {"member": "In:Ga:Zn = 2:1:2, cooled at 10 K/ps", "note": "Over 12 of 14 sites, with a standard error of about 0.11.", "r²SCAN": -0.44, "HSE06": -0.77, "DD-PBE0": -1.12, "HISS": -1.06, "HSE06, relaxed": -0.79}, {"member": "In:Ga:Zn = 3:1:2, cooled at 10 K/ps", "note": "Over 13 of 14 sites, with a standard error of about 0.15.", "r²SCAN": -0.28, "HSE06": -0.58, "DD-PBE0": -0.91, "HISS": -0.87, "HSE06, relaxed": -0.62}], "agreement": {"margin": 0.21, "all methods": {"on_each_member's_sign": {"agree": 4, "disagree": 0}, "on_each_pair's_order": {"agree": 3, "disagree": 0, "too_close_to_tell": 3}}, "HSE06 against r²SCAN": {"on_each_member's_sign": {"agree": 4, "disagree": 0}, "on_each_pair's_order": {"agree": 3, "disagree": 0, "too_close_to_tell": 3}, "mean_difference": -0.355, "mean_absolute_difference_as_percent_of_the_mean_size": 67.9, "mean_absolute_difference_in_changes_between_members_as_percent_of_their_mean_size": 24.8}, "DD-PBE0 against r²SCAN": {"on_each_member's_sign": {"agree": 4, "disagree": 0}, "on_each_pair's_order": {"agree": 3, "disagree": 0, "too_close_to_tell": 3}, "mean_difference": -0.75, "mean_absolute_difference_as_percent_of_the_mean_size": 143.5, "mean_absolute_difference_in_changes_between_members_as_percent_of_their_mean_size": 60.1}, "HISS against r²SCAN": {"on_each_member's_sign": {"agree": 4, "disagree": 0}, "on_each_pair's_order": {"agree": 3, "disagree": 0, "too_close_to_tell": 3}, "mean_difference": -0.645, "mean_absolute_difference_as_percent_of_the_mean_size": 123.4, "mean_absolute_difference_in_changes_between_members_as_percent_of_their_mean_size": 23.5}, "HSE06, relaxed against r²SCAN": {"on_each_member's_sign": {"agree": 4, "disagree": 0}, "on_each_pair's_order": {"agree": 3, "disagree": 0, "too_close_to_tell": 3}, "mean_difference": -0.38, "mean_absolute_difference_as_percent_of_the_mean_size": 72.7, "mean_absolute_difference_in_changes_between_members_as_percent_of_their_mean_size": 19.6}}}, {"quantity": "the mean over sites of the level (+1/−1) over the valence edge, in eV", "methods_and_checks": ["Plane-wave PAW DFT in our DFT code, in periodic amorphous cells of about 72 metal atoms that a learned potential quenched and r²SCAN relaxed. r²SCAN found the structures, and the hybrids are single points there. DD-PBE0 has 1/ε∞ of exact exchange, and HISS is a double range-separated hybrid. Each site is an O that was chosen at random, apart from its cell's others. \"HSE06, relaxed\" is no single point, but has each structure converged again in HSE06. At each charge DFT relaxed starting structures about the site. Where a first round of those gave a form of the wanted sort, with an even number of electrons, a learned potential proposed more. The lowest form of that sort was taken, which needn't be the lowest in the cell. Where hops were searched, it then settled, step by step, into any lower minimum that it reaches with its charge kept, either over less than 0.2 eV or, if that minimum is no hop away, by a way no higher than its lowest hop. The film wasn't annealed about it. At −1 it's the ion N³⁻ at the chosen O's site, or within 2.5 Å of it. At 0 that N has one hole, and at +1 it's bonded to a neighbouring O, wherever the two then lie. A lone N with two holes, or one that is bonded to several O, wasn't searched. A single hole counts as trapped if two atoms have at least 0.45 of its spin in r²SCAN, by Hirshfeld's moments. r²SCAN tends to spread a hole, and to distort the film too little about it. It may find none where a hybrid would, and the hybrids' single points may bind one too weakly. That, or a missed form, would make the correlation energy U too low. A formation energy has the Fermi level at the same method's conduction edge, counts N from ½N₂ and O from ½O₂ at rest, and has Kumagai and Oba's correction for a charge's images. A level (q/q′) is the Fermi level at which those charges' lowest forms tie. Unless they say otherwise, levels are counted from the same method's conduction edge in the perfect cell, with its atoms at rest, so a positive one is in the band. The valence edge is that cell's highest filled level, and a level under it means that the holes would rather be in the band. Two charges' forms may lie at different places, and what is calculated from both then includes the energy of that move. A site that has no such form, as one that traps nothing, has no value. Two sites that lead to one form count once. The methods share their sites, so they can agree on a difference that is only the sites' scatter. At 30 sites of ten such defects in three compositions, r²SCAN's search was repeated with up to twice the starts and other random shakes. Of their 55 forms, 51 kept their energy within 0.05 eV. The other four differed by 0.3 to 0.5 eV (20 to 35% of r²SCAN's mean gap), two each way, so a search can miss a lower form. In cells four times as large, relaxed again in r²SCAN at the lower cutoff and with no new search, 55 formation energies moved by 0.13 eV, and 39 levels by 0.12 (root mean squares; both about 9% of that gap). Those of charged added O, of two holes and of two trapped electrons moved by up to 0.5. At the same structures, 16 r²SCAN levels differed in VASP by 0.04 eV, and 47 formation energies by 0.08 (root mean squares; 3 and 6% of that gap). From each method's conduction edge, 27 two-electron levels of added O, and of N, F or Cl in an O's place, lay on average 0.60 eV higher in r²SCAN than in the RPA with G₀W₀'s edge, and 0.42 higher in HSE06 (20 and 14% of G₀W₀'s gap). DD-PBE0's and HISS's differed from the RPA's by 2 and 4% of it (root mean squares). No energy or level of this defect in an amorphous film was compared with a measurement, so those and their trends with composition are unchecked. In crystals, the enthalpies of making Zn₃N₂, GaN and InN from their metals' oxides and N₂, with O₂ given off, were compared with measured ones, at 298 K and with r²SCAN's harmonic modes. HSE06's were 8% too low (0.39 eV for each N; a root mean square), which misses our bar of 0.2 eV, DD-PBE0's 8%, r²SCAN's 6% and HISS's 3%. HSE06's changes between metals were off by 22% of the measured changes, within our bar of 50%. In crystalline ZnO, the (0/−1) level's depth under the conduction edge was compared with a measured optical threshold. HSE06's was 45% too shallow (0.95 eV), which misses our bar of 0.3 eV, r²SCAN's 72%, DD-PBE0's 30% and HISS's 27%, though a threshold can overstate a level's depth. There HSE06 puts most of the neutral form's hole on N, as is observed. The level's change between oxides is unchecked. HSE06's gap of amorphous InGaZnO₄ is 21% under measured ones, and DD-PBE0's and HISS's are 8 to 9% over."], "members": [{"member": "In:Ga:Zn = 0:1:2, cooled at 30 K/ps", "note": "Over 14 of 14 sites, with a standard error of about 0.08.", "r²SCAN": 0.54, "HSE06": 1.51, "DD-PBE0": 2.21, "HISS": 2.02, "HSE06, relaxed": 1.52}, {"member": "In:Ga:Zn = 1:1:2, cooled at 30 K/ps", "note": "Over 16 of 16 sites, with a standard error of about 0.08.", "r²SCAN": 0.53, "HSE06": 1.45, "DD-PBE0": 2.01, "HISS": 1.93, "HSE06, relaxed": 1.48}, {"member": "In:Ga:Zn = 2:1:2, cooled at 10 K/ps", "note": "Over 12 of 14 sites, with a standard error of about 0.08.", "r²SCAN": 0.74, "HSE06": 1.67, "DD-PBE0": 2.15, "HISS": 2.17, "HSE06, relaxed": 1.7}, {"member": "In:Ga:Zn = 3:1:2, cooled at 10 K/ps", "note": "Over 13 of 14 sites, with a standard error of about 0.07.", "r²SCAN": 0.7, "HSE06": 1.63, "DD-PBE0": 2.07, "HISS": 2.12, "HSE06, relaxed": 1.64}], "agreement": {"margin": 0.12, "all methods": {"on_each_member's_sign": {"agree": 4, "disagree": 0}, "on_each_pair's_order": {"agree": 1, "disagree": 1, "too_close_to_tell": 4}}, "HSE06 against r²SCAN": {"on_each_member's_sign": {"agree": 4, "disagree": 0}, "on_each_pair's_order": {"agree": 3, "disagree": 0, "too_close_to_tell": 3}, "mean_difference": 0.938, "mean_absolute_difference_as_percent_of_the_mean_size": 149.4, "mean_absolute_difference_in_changes_between_members_as_percent_of_their_mean_size": 19.0}, "DD-PBE0 against r²SCAN": {"on_each_member's_sign": {"agree": 4, "disagree": 0}, "on_each_pair's_order": {"agree": 1, "disagree": 1, "too_close_to_tell": 4}, "mean_difference": 1.48, "mean_absolute_difference_as_percent_of_the_mean_size": 236.3, "mean_absolute_difference_in_changes_between_members_as_percent_of_their_mean_size": 122.8}, "HISS against r²SCAN": {"on_each_member's_sign": {"agree": 4, "disagree": 0}, "on_each_pair's_order": {"agree": 3, "disagree": 0, "too_close_to_tell": 3}, "mean_difference": 1.43, "mean_absolute_difference_as_percent_of_the_mean_size": 228.3, "mean_absolute_difference_in_changes_between_members_as_percent_of_their_mean_size": 31.6}, "HSE06, relaxed against r²SCAN": {"on_each_member's_sign": {"agree": 4, "disagree": 0}, "on_each_pair's_order": {"agree": 3, "disagree": 0, "too_close_to_tell": 3}, "mean_difference": 0.958, "mean_absolute_difference_as_percent_of_the_mean_size": 152.6, "mean_absolute_difference_in_changes_between_members_as_percent_of_their_mean_size": 16.5}}}, {"quantity": "the mean over sites of the level (+1/0) over the valence edge, in eV", "methods_and_checks": ["Plane-wave PAW DFT in our DFT code, in periodic amorphous cells of about 72 metal atoms that a learned potential quenched and r²SCAN relaxed. r²SCAN found the structures, and the hybrids are single points there. DD-PBE0 has 1/ε∞ of exact exchange, and HISS is a double range-separated hybrid. Each site is an O that was chosen at random, apart from its cell's others. \"HSE06, relaxed\" is no single point, but has each structure converged again in HSE06. At each charge DFT relaxed starting structures about the site. Where a first round of those gave a form of the wanted sort, with an even number of electrons, a learned potential proposed more. The lowest form of that sort was taken, which needn't be the lowest in the cell. Where hops were searched, it then settled, step by step, into any lower minimum that it reaches with its charge kept, either over less than 0.2 eV or, if that minimum is no hop away, by a way no higher than its lowest hop. The film wasn't annealed about it. At −1 it's the ion N³⁻ at the chosen O's site, or within 2.5 Å of it. At 0 that N has one hole, and at +1 it's bonded to a neighbouring O, wherever the two then lie. A lone N with two holes, or one that is bonded to several O, wasn't searched. A single hole counts as trapped if two atoms have at least 0.45 of its spin in r²SCAN, by Hirshfeld's moments. r²SCAN tends to spread a hole, and to distort the film too little about it. It may find none where a hybrid would, and the hybrids' single points may bind one too weakly. That, or a missed form, would make the correlation energy U too low. A formation energy has the Fermi level at the same method's conduction edge, counts N from ½N₂ and O from ½O₂ at rest, and has Kumagai and Oba's correction for a charge's images. A level (q/q′) is the Fermi level at which those charges' lowest forms tie. Unless they say otherwise, levels are counted from the same method's conduction edge in the perfect cell, with its atoms at rest, so a positive one is in the band. The valence edge is that cell's highest filled level, and a level under it means that the holes would rather be in the band. Two charges' forms may lie at different places, and what is calculated from both then includes the energy of that move. A site that has no such form, as one that traps nothing, has no value. Two sites that lead to one form count once. The methods share their sites, so they can agree on a difference that is only the sites' scatter. At 30 sites of ten such defects in three compositions, r²SCAN's search was repeated with up to twice the starts and other random shakes. Of their 55 forms, 51 kept their energy within 0.05 eV. The other four differed by 0.3 to 0.5 eV (20 to 35% of r²SCAN's mean gap), two each way, so a search can miss a lower form. In cells four times as large, relaxed again in r²SCAN at the lower cutoff and with no new search, 55 formation energies moved by 0.13 eV, and 39 levels by 0.12 (root mean squares; both about 9% of that gap). Those of charged added O, of two holes and of two trapped electrons moved by up to 0.5. At the same structures, 16 r²SCAN levels differed in VASP by 0.04 eV, and 47 formation energies by 0.08 (root mean squares; 3 and 6% of that gap). From each method's conduction edge, 27 two-electron levels of added O, and of N, F or Cl in an O's place, lay on average 0.60 eV higher in r²SCAN than in the RPA with G₀W₀'s edge, and 0.42 higher in HSE06 (20 and 14% of G₀W₀'s gap). DD-PBE0's and HISS's differed from the RPA's by 2 and 4% of it (root mean squares). No energy or level of this defect in an amorphous film was compared with a measurement, so those and their trends with composition are unchecked. In crystals, the enthalpies of making Zn₃N₂, GaN and InN from their metals' oxides and N₂, with O₂ given off, were compared with measured ones, at 298 K and with r²SCAN's harmonic modes. HSE06's were 8% too low (0.39 eV for each N; a root mean square), which misses our bar of 0.2 eV, DD-PBE0's 8%, r²SCAN's 6% and HISS's 3%. HSE06's changes between metals were off by 22% of the measured changes, within our bar of 50%. In crystalline ZnO, the (0/−1) level's depth under the conduction edge was compared with a measured optical threshold. HSE06's was 45% too shallow (0.95 eV), which misses our bar of 0.3 eV, r²SCAN's 72%, DD-PBE0's 30% and HISS's 27%, though a threshold can overstate a level's depth. There HSE06 puts most of the neutral form's hole on N, as is observed. The level's change between oxides is unchecked. HSE06's gap of amorphous InGaZnO₄ is 21% under measured ones, and DD-PBE0's and HISS's are 8 to 9% over."], "members": [{"member": "In:Ga:Zn = 0:1:2, cooled at 30 K/ps", "note": "Over 14 of 14 sites, with a standard error of about 0.11.", "r²SCAN": 0.25, "HSE06": 1.38, "DD-PBE0": 2.06, "HISS": 1.78, "HSE06, relaxed": 1.4}, {"member": "In:Ga:Zn = 1:1:2, cooled at 30 K/ps", "note": "Over 15 of 16 sites, with a standard error of about 0.13.", "r²SCAN": 0.34, "HSE06": 1.43, "DD-PBE0": 1.97, "HISS": 1.78, "HSE06, relaxed": 1.45}, {"member": "In:Ga:Zn = 2:1:2, cooled at 10 K/ps", "note": "Over 14 of 14 sites, with a standard error of about 0.12.", "r²SCAN": 0.64, "HSE06": 1.73, "DD-PBE0": 2.19, "HISS": 2.12}, {"member": "In:Ga:Zn = 3:1:2, cooled at 10 K/ps", "note": "Over 13 of 14 sites, with a standard error of about 0.14.", "r²SCAN": 0.58, "HSE06": 1.67, "DD-PBE0": 2.1, "HISS": 2.03, "HSE06, relaxed": 1.69}], "agreement": {"margin": 0.2, "all methods": {"on_each_member's_sign": {"agree": 4, "disagree": 0}, "on_each_pair's_order": {"agree": 1, "disagree": 0, "too_close_to_tell": 5}}, "HSE06 against r²SCAN": {"on_each_member's_sign": {"agree": 4, "disagree": 0}, "on_each_pair's_order": {"agree": 4, "disagree": 0, "too_close_to_tell": 2}, "mean_difference": 1.1, "mean_absolute_difference_as_percent_of_the_mean_size": 243.1, "mean_absolute_difference_in_changes_between_members_as_percent_of_their_mean_size": 8.5}, "DD-PBE0 against r²SCAN": {"on_each_member's_sign": {"agree": 4, "disagree": 0}, "on_each_pair's_order": {"agree": 1, "disagree": 0, "too_close_to_tell": 5}, "mean_difference": 1.63, "mean_absolute_difference_as_percent_of_the_mean_size": 359.7, "mean_absolute_difference_in_changes_between_members_as_percent_of_their_mean_size": 67.4}, "HISS against r²SCAN": {"on_each_member's_sign": {"agree": 4, "disagree": 0}, "on_each_pair's_order": {"agree": 4, "disagree": 0, "too_close_to_tell": 2}, "mean_difference": 1.47, "mean_absolute_difference_as_percent_of_the_mean_size": 326.0, "mean_absolute_difference_in_changes_between_members_as_percent_of_their_mean_size": 21.3}, "HSE06, relaxed against r²SCAN": {"on_each_member's_sign": {"agree": 3, "disagree": 0}, "on_each_pair's_order": {"agree": 2, "disagree": 0, "too_close_to_tell": 1}, "mean_difference": 1.12, "mean_absolute_difference_as_percent_of_the_mean_size": 288.0, "mean_absolute_difference_in_changes_between_members_as_percent_of_their_mean_size": 12.1}}}, {"quantity": "the mean over sites of the level (0/−1) over the valence edge, in eV", "methods_and_checks": ["Plane-wave PAW DFT in our DFT code, in periodic amorphous cells of about 72 metal atoms that a learned potential quenched and r²SCAN relaxed. r²SCAN found the structures, and the hybrids are single points there. DD-PBE0 has 1/ε∞ of exact exchange, and HISS is a double range-separated hybrid. Each site is an O that was chosen at random, apart from its cell's others. \"HSE06, relaxed\" is no single point, but has each structure converged again in HSE06. At each charge DFT relaxed starting structures about the site. Where a first round of those gave a form of the wanted sort, with an even number of electrons, a learned potential proposed more. The lowest form of that sort was taken, which needn't be the lowest in the cell. Where hops were searched, it then settled, step by step, into any lower minimum that it reaches with its charge kept, either over less than 0.2 eV or, if that minimum is no hop away, by a way no higher than its lowest hop. The film wasn't annealed about it. At −1 it's the ion N³⁻ at the chosen O's site, or within 2.5 Å of it. At 0 that N has one hole, and at +1 it's bonded to a neighbouring O, wherever the two then lie. A lone N with two holes, or one that is bonded to several O, wasn't searched. A single hole counts as trapped if two atoms have at least 0.45 of its spin in r²SCAN, by Hirshfeld's moments. r²SCAN tends to spread a hole, and to distort the film too little about it. It may find none where a hybrid would, and the hybrids' single points may bind one too weakly. That, or a missed form, would make the correlation energy U too low. A formation energy has the Fermi level at the same method's conduction edge, counts N from ½N₂ and O from ½O₂ at rest, and has Kumagai and Oba's correction for a charge's images. A level (q/q′) is the Fermi level at which those charges' lowest forms tie. Unless they say otherwise, levels are counted from the same method's conduction edge in the perfect cell, with its atoms at rest, so a positive one is in the band. The valence edge is that cell's highest filled level, and a level under it means that the holes would rather be in the band. Two charges' forms may lie at different places, and what is calculated from both then includes the energy of that move. A site that has no such form, as one that traps nothing, has no value. Two sites that lead to one form count once. The methods share their sites, so they can agree on a difference that is only the sites' scatter. At 30 sites of ten such defects in three compositions, r²SCAN's search was repeated with up to twice the starts and other random shakes. Of their 55 forms, 51 kept their energy within 0.05 eV. The other four differed by 0.3 to 0.5 eV (20 to 35% of r²SCAN's mean gap), two each way, so a search can miss a lower form. In cells four times as large, relaxed again in r²SCAN at the lower cutoff and with no new search, 55 formation energies moved by 0.13 eV, and 39 levels by 0.12 (root mean squares; both about 9% of that gap). Those of charged added O, of two holes and of two trapped electrons moved by up to 0.5. At the same structures, 16 r²SCAN levels differed in VASP by 0.04 eV, and 47 formation energies by 0.08 (root mean squares; 3 and 6% of that gap). From each method's conduction edge, 27 two-electron levels of added O, and of N, F or Cl in an O's place, lay on average 0.60 eV higher in r²SCAN than in the RPA with G₀W₀'s edge, and 0.42 higher in HSE06 (20 and 14% of G₀W₀'s gap). DD-PBE0's and HISS's differed from the RPA's by 2 and 4% of it (root mean squares). No energy or level of this defect in an amorphous film was compared with a measurement, so those and their trends with composition are unchecked. In crystals, the enthalpies of making Zn₃N₂, GaN and InN from their metals' oxides and N₂, with O₂ given off, were compared with measured ones, at 298 K and with r²SCAN's harmonic modes. HSE06's were 8% too low (0.39 eV for each N; a root mean square), which misses our bar of 0.2 eV, DD-PBE0's 8%, r²SCAN's 6% and HISS's 3%. HSE06's changes between metals were off by 22% of the measured changes, within our bar of 50%. In crystalline ZnO, the (0/−1) level's depth under the conduction edge was compared with a measured optical threshold. HSE06's was 45% too shallow (0.95 eV), which misses our bar of 0.3 eV, r²SCAN's 72%, DD-PBE0's 30% and HISS's 27%, though a threshold can overstate a level's depth. There HSE06 puts most of the neutral form's hole on N, as is observed. The level's change between oxides is unchecked. HSE06's gap of amorphous InGaZnO₄ is 21% under measured ones, and DD-PBE0's and HISS's are 8 to 9% over."], "members": [{"member": "In:Ga:Zn = 0:1:2, cooled at 30 K/ps", "note": "Over 14 of 14 sites, with a standard error of about 0.10.", "r²SCAN": 0.83, "HSE06": 1.63, "DD-PBE0": 2.37, "HISS": 2.26, "HSE06, relaxed": 1.65}, {"member": "In:Ga:Zn = 1:1:2, cooled at 30 K/ps", "note": "Over 15 of 16 sites, with a standard error of about 0.08.", "r²SCAN": 0.7, "HSE06": 1.46, "DD-PBE0": 2.04, "HISS": 2.08, "HSE06, relaxed": 1.49}, {"member": "In:Ga:Zn = 2:1:2, cooled at 10 K/ps", "note": "Over 12 of 14 sites, with a standard error of about 0.11.", "r²SCAN": 0.76, "HSE06": 1.54, "DD-PBE0": 2.03, "HISS": 2.16, "HSE06, relaxed": 1.56}, {"member": "In:Ga:Zn = 3:1:2, cooled at 10 K/ps", "note": "Over 13 of 14 sites, with a standard error of about 0.16.", "r²SCAN": 0.81, "HSE06": 1.59, "DD-PBE0": 2.05, "HISS": 2.21, "HSE06, relaxed": 1.6}], "agreement": {"margin": 0.22, "all methods": {"on_each_member's_sign": {"agree": 4, "disagree": 0}, "on_each_pair's_order": {"agree": 0, "disagree": 0, "too_close_to_tell": 6}}, "HSE06 against r²SCAN": {"on_each_member's_sign": {"agree": 4, "disagree": 0}, "on_each_pair's_order": {"agree": 0, "disagree": 0, "too_close_to_tell": 6}, "mean_difference": 0.78, "mean_absolute_difference_as_percent_of_the_mean_size": 100.6, "mean_absolute_difference_in_changes_between_members_as_percent_of_their_mean_size": null}, "DD-PBE0 against r²SCAN": {"on_each_member's_sign": {"agree": 4, "disagree": 0}, "on_each_pair's_order": {"agree": 0, "disagree": 0, "too_close_to_tell": 6}, "mean_difference": 1.35, "mean_absolute_difference_as_percent_of_the_mean_size": 173.9, "mean_absolute_difference_in_changes_between_members_as_percent_of_their_mean_size": null}, "HISS against r²SCAN": {"on_each_member's_sign": {"agree": 4, "disagree": 0}, "on_each_pair's_order": {"agree": 0, "disagree": 0, "too_close_to_tell": 6}, "mean_difference": 1.4, "mean_absolute_difference_as_percent_of_the_mean_size": 181.0, "mean_absolute_difference_in_changes_between_members_as_percent_of_their_mean_size": null}, "HSE06, relaxed against r²SCAN": {"on_each_member's_sign": {"agree": 4, "disagree": 0}, "on_each_pair's_order": {"agree": 0, "disagree": 0, "too_close_to_tell": 6}, "mean_difference": 0.8, "mean_absolute_difference_as_percent_of_the_mean_size": 103.2, "mean_absolute_difference_in_changes_between_members_as_percent_of_their_mean_size": null}}}, {"quantity": "the mean over sites of the correlation energy U, which is the second electron's level less the first's, in eV", "methods_and_checks": ["Plane-wave PAW DFT in our DFT code, in periodic amorphous cells of about 72 metal atoms that a learned potential quenched and r²SCAN relaxed. r²SCAN found the structures, and the hybrids are single points there. DD-PBE0 has 1/ε∞ of exact exchange, and HISS is a double range-separated hybrid. Each site is an O that was chosen at random, apart from its cell's others. \"HSE06, relaxed\" is no single point, but has each structure converged again in HSE06. At each charge DFT relaxed starting structures about the site. Where a first round of those gave a form of the wanted sort, with an even number of electrons, a learned potential proposed more. The lowest form of that sort was taken, which needn't be the lowest in the cell. Where hops were searched, it then settled, step by step, into any lower minimum that it reaches with its charge kept, either over less than 0.2 eV or, if that minimum is no hop away, by a way no higher than its lowest hop. The film wasn't annealed about it. At −1 it's the ion N³⁻ at the chosen O's site, or within 2.5 Å of it. At 0 that N has one hole, and at +1 it's bonded to a neighbouring O, wherever the two then lie. A lone N with two holes, or one that is bonded to several O, wasn't searched. A single hole counts as trapped if two atoms have at least 0.45 of its spin in r²SCAN, by Hirshfeld's moments. r²SCAN tends to spread a hole, and to distort the film too little about it. It may find none where a hybrid would, and the hybrids' single points may bind one too weakly. That, or a missed form, would make the correlation energy U too low. A formation energy has the Fermi level at the same method's conduction edge, counts N from ½N₂ and O from ½O₂ at rest, and has Kumagai and Oba's correction for a charge's images. A level (q/q′) is the Fermi level at which those charges' lowest forms tie. Unless they say otherwise, levels are counted from the same method's conduction edge in the perfect cell, with its atoms at rest, so a positive one is in the band. The valence edge is that cell's highest filled level, and a level under it means that the holes would rather be in the band. Two charges' forms may lie at different places, and what is calculated from both then includes the energy of that move. A site that has no such form, as one that traps nothing, has no value. Two sites that lead to one form count once. The methods share their sites, so they can agree on a difference that is only the sites' scatter. At 30 sites of ten such defects in three compositions, r²SCAN's search was repeated with up to twice the starts and other random shakes. Of their 55 forms, 51 kept their energy within 0.05 eV. The other four differed by 0.3 to 0.5 eV (20 to 35% of r²SCAN's mean gap), two each way, so a search can miss a lower form. In cells four times as large, relaxed again in r²SCAN at the lower cutoff and with no new search, 55 formation energies moved by 0.13 eV, and 39 levels by 0.12 (root mean squares; both about 9% of that gap). Those of charged added O, of two holes and of two trapped electrons moved by up to 0.5. At the same structures, 16 r²SCAN levels differed in VASP by 0.04 eV, and 47 formation energies by 0.08 (root mean squares; 3 and 6% of that gap). From each method's conduction edge, 27 two-electron levels of added O, and of N, F or Cl in an O's place, lay on average 0.60 eV higher in r²SCAN than in the RPA with G₀W₀'s edge, and 0.42 higher in HSE06 (20 and 14% of G₀W₀'s gap). DD-PBE0's and HISS's differed from the RPA's by 2 and 4% of it (root mean squares). No energy or level of this defect in an amorphous film was compared with a measurement, so those and their trends with composition are unchecked. In crystals, the enthalpies of making Zn₃N₂, GaN and InN from their metals' oxides and N₂, with O₂ given off, were compared with measured ones, at 298 K and with r²SCAN's harmonic modes. HSE06's were 8% too low (0.39 eV for each N; a root mean square), which misses our bar of 0.2 eV, DD-PBE0's 8%, r²SCAN's 6% and HISS's 3%. HSE06's changes between metals were off by 22% of the measured changes, within our bar of 50%. In crystalline ZnO, the (0/−1) level's depth under the conduction edge was compared with a measured optical threshold. HSE06's was 45% too shallow (0.95 eV), which misses our bar of 0.3 eV, r²SCAN's 72%, DD-PBE0's 30% and HISS's 27%, though a threshold can overstate a level's depth. There HSE06 puts most of the neutral form's hole on N, as is observed. The level's change between oxides is unchecked. HSE06's gap of amorphous InGaZnO₄ is 21% under measured ones, and DD-PBE0's and HISS's are 8 to 9% over."], "members": [{"member": "In:Ga:Zn = 0:1:2, cooled at 30 K/ps", "note": "Over 14 of 14 sites, with a standard error of about 0.15.", "r²SCAN": 0.58, "HSE06": 0.25, "DD-PBE0": 0.31, "HISS": 0.48, "HSE06, relaxed": 0.26}, {"member": "In:Ga:Zn = 1:1:2, cooled at 30 K/ps", "note": "Over 15 of 16 sites, with a standard error of about 0.12.", "r²SCAN": 0.36, "HSE06": 0.03, "DD-PBE0": 0.08, "HISS": 0.3, "HSE06, relaxed": 0.04}, {"member": "In:Ga:Zn = 2:1:2, cooled at 10 K/ps", "note": "Over 14 of 14 sites, with a standard error of about 0.14.", "r²SCAN": 0.15, "HSE06": -0.15, "DD-PBE0": -0.12, "HISS": 0.1}, {"member": "In:Ga:Zn = 3:1:2, cooled at 10 K/ps", "note": "Over 13 of 14 sites, with a standard error of about 0.26.", "r²SCAN": 0.23, "HSE06": -0.08, "DD-PBE0": -0.06, "HISS": 0.18, "HSE06, relaxed": -0.1}], "agreement": {"margin": 0.36, "all methods": {"on_each_member's_sign": {"agree": 0, "disagree": 0, "too_close_to_tell": 4}, "on_each_pair's_order": {"agree": 1, "disagree": 0, "too_close_to_tell": 5}}, "HSE06 against r²SCAN": {"on_each_member's_sign": {"agree": 0, "disagree": 0, "too_close_to_tell": 4}, "on_each_pair's_order": {"agree": 1, "disagree": 0, "too_close_to_tell": 5}, "mean_difference": -0.318, "mean_absolute_difference_as_percent_of_the_mean_size": null, "mean_absolute_difference_in_changes_between_members_as_percent_of_their_mean_size": null}, "DD-PBE0 against r²SCAN": {"on_each_member's_sign": {"agree": 0, "disagree": 0, "too_close_to_tell": 4}, "on_each_pair's_order": {"agree": 1, "disagree": 0, "too_close_to_tell": 5}, "mean_difference": -0.277, "mean_absolute_difference_as_percent_of_the_mean_size": null, "mean_absolute_difference_in_changes_between_members_as_percent_of_their_mean_size": null}, "HISS against r²SCAN": {"on_each_member's_sign": {"agree": 1, "disagree": 0, "too_close_to_tell": 3}, "on_each_pair's_order": {"agree": 1, "disagree": 0, "too_close_to_tell": 5}, "mean_difference": -0.065, "mean_absolute_difference_as_percent_of_the_mean_size": null, "mean_absolute_difference_in_changes_between_members_as_percent_of_their_mean_size": null}, "HSE06, relaxed against r²SCAN": {"on_each_member's_sign": {"agree": 0, "disagree": 0, "too_close_to_tell": 3}, "on_each_pair's_order": {"agree": 0, "disagree": 0, "too_close_to_tell": 3}, "mean_difference": -0.323, "mean_absolute_difference_as_percent_of_the_mean_size": 82.9, "mean_absolute_difference_in_changes_between_members_as_percent_of_their_mean_size": null}}}, {"quantity": "the mean over sites of the formation energy at charge +1, in eV", "methods_and_checks": ["Plane-wave PAW DFT in our DFT code, in periodic amorphous cells of about 72 metal atoms that a learned potential quenched and r²SCAN relaxed. r²SCAN found the structures, and the hybrids are single points there. DD-PBE0 has 1/ε∞ of exact exchange, and HISS is a double range-separated hybrid. Each site is an O that was chosen at random, apart from its cell's others. \"HSE06, relaxed\" is no single point, but has each structure converged again in HSE06. At each charge DFT relaxed starting structures about the site. Where a first round of those gave a form of the wanted sort, with an even number of electrons, a learned potential proposed more. The lowest form of that sort was taken, which needn't be the lowest in the cell. Where hops were searched, it then settled, step by step, into any lower minimum that it reaches with its charge kept, either over less than 0.2 eV or, if that minimum is no hop away, by a way no higher than its lowest hop. The film wasn't annealed about it. At −1 it's the ion N³⁻ at the chosen O's site, or within 2.5 Å of it. At 0 that N has one hole, and at +1 it's bonded to a neighbouring O, wherever the two then lie. A lone N with two holes, or one that is bonded to several O, wasn't searched. A single hole counts as trapped if two atoms have at least 0.45 of its spin in r²SCAN, by Hirshfeld's moments. r²SCAN tends to spread a hole, and to distort the film too little about it. It may find none where a hybrid would, and the hybrids' single points may bind one too weakly. That, or a missed form, would make the correlation energy U too low. A formation energy has the Fermi level at the same method's conduction edge, counts N from ½N₂ and O from ½O₂ at rest, and has Kumagai and Oba's correction for a charge's images. A level (q/q′) is the Fermi level at which those charges' lowest forms tie. Unless they say otherwise, levels are counted from the same method's conduction edge in the perfect cell, with its atoms at rest, so a positive one is in the band. The valence edge is that cell's highest filled level, and a level under it means that the holes would rather be in the band. Two charges' forms may lie at different places, and what is calculated from both then includes the energy of that move. A site that has no such form, as one that traps nothing, has no value. Two sites that lead to one form count once. The methods share their sites, so they can agree on a difference that is only the sites' scatter. At 30 sites of ten such defects in three compositions, r²SCAN's search was repeated with up to twice the starts and other random shakes. Of their 55 forms, 51 kept their energy within 0.05 eV. The other four differed by 0.3 to 0.5 eV (20 to 35% of r²SCAN's mean gap), two each way, so a search can miss a lower form. In cells four times as large, relaxed again in r²SCAN at the lower cutoff and with no new search, 55 formation energies moved by 0.13 eV, and 39 levels by 0.12 (root mean squares; both about 9% of that gap). Those of charged added O, of two holes and of two trapped electrons moved by up to 0.5. At the same structures, 16 r²SCAN levels differed in VASP by 0.04 eV, and 47 formation energies by 0.08 (root mean squares; 3 and 6% of that gap). From each method's conduction edge, 27 two-electron levels of added O, and of N, F or Cl in an O's place, lay on average 0.60 eV higher in r²SCAN than in the RPA with G₀W₀'s edge, and 0.42 higher in HSE06 (20 and 14% of G₀W₀'s gap). DD-PBE0's and HISS's differed from the RPA's by 2 and 4% of it (root mean squares). No energy or level of this defect in an amorphous film was compared with a measurement, so those and their trends with composition are unchecked. In crystals, the enthalpies of making Zn₃N₂, GaN and InN from their metals' oxides and N₂, with O₂ given off, were compared with measured ones, at 298 K and with r²SCAN's harmonic modes. HSE06's were 8% too low (0.39 eV for each N; a root mean square), which misses our bar of 0.2 eV, DD-PBE0's 8%, r²SCAN's 6% and HISS's 3%. HSE06's changes between metals were off by 22% of the measured changes, within our bar of 50%. In crystalline ZnO, the (0/−1) level's depth under the conduction edge was compared with a measured optical threshold. HSE06's was 45% too shallow (0.95 eV), which misses our bar of 0.3 eV, r²SCAN's 72%, DD-PBE0's 30% and HISS's 27%, though a threshold can overstate a level's depth. There HSE06 puts most of the neutral form's hole on N, as is observed. The level's change between oxides is unchecked. HSE06's gap of amorphous InGaZnO₄ is 21% under measured ones, and DD-PBE0's and HISS's are 8 to 9% over."], "members": [{"member": "In:Ga:Zn = 0:1:2, cooled at 30 K/ps", "note": "Over 14 of 14 sites, with a standard error of about 0.13.", "r²SCAN": 5.73, "HSE06": 5.98, "DD-PBE0": 6.55, "HISS": 6.6, "HSE06, relaxed": 5.98}, {"member": "In:Ga:Zn = 1:1:2, cooled at 30 K/ps", "note": "Over 16 of 16 sites, with a standard error of about 0.13.", "r²SCAN": 5.51, "HSE06": 5.72, "DD-PBE0": 6.19, "HISS": 6.4, "HSE06, relaxed": 5.73}, {"member": "In:Ga:Zn = 2:1:2, cooled at 10 K/ps", "note": "Over 13 of 14 sites, with a standard error of about 0.13.", "r²SCAN": 5.17, "HSE06": 5.29, "DD-PBE0": 5.67, "HISS": 5.92, "HSE06, relaxed": 5.3}, {"member": "In:Ga:Zn = 3:1:2, cooled at 10 K/ps", "note": "Over 13 of 14 sites, with a standard error of about 0.14.", "r²SCAN": 5.12, "HSE06": 5.19, "DD-PBE0": 5.55, "HISS": 5.82, "HSE06, relaxed": 5.21}], "agreement": {"margin": 0.19, "all methods": {"on_each_member's_sign": {"agree": 4, "disagree": 0}, "on_each_pair's_order": {"agree": 5, "disagree": 0, "too_close_to_tell": 1}}, "HSE06 against r²SCAN": {"on_each_member's_sign": {"agree": 4, "disagree": 0}, "on_each_pair's_order": {"agree": 5, "disagree": 0, "too_close_to_tell": 1}, "mean_difference": 0.163, "mean_absolute_difference_as_percent_of_the_mean_size": 3.0, "mean_absolute_difference_in_changes_between_members_as_percent_of_their_mean_size": 29.0}, "DD-PBE0 against r²SCAN": {"on_each_member's_sign": {"agree": 4, "disagree": 0}, "on_each_pair's_order": {"agree": 5, "disagree": 0, "too_close_to_tell": 1}, "mean_difference": 0.607, "mean_absolute_difference_as_percent_of_the_mean_size": 11.3, "mean_absolute_difference_in_changes_between_members_as_percent_of_their_mean_size": 62.2}, "HISS against r²SCAN": {"on_each_member's_sign": {"agree": 4, "disagree": 0}, "on_each_pair's_order": {"agree": 5, "disagree": 0, "too_close_to_tell": 1}, "mean_difference": 0.802, "mean_absolute_difference_as_percent_of_the_mean_size": 14.9, "mean_absolute_difference_in_changes_between_members_as_percent_of_their_mean_size": 31.8}, "HSE06, relaxed against r²SCAN": {"on_each_member's_sign": {"agree": 4, "disagree": 0}, "on_each_pair's_order": {"agree": 5, "disagree": 0, "too_close_to_tell": 1}, "mean_difference": 0.173, "mean_absolute_difference_as_percent_of_the_mean_size": 3.2, "mean_absolute_difference_in_changes_between_members_as_percent_of_their_mean_size": 26.3}}}, {"quantity": "the mean over sites of the formation energy at charge 0, in eV", "methods_and_checks": ["Plane-wave PAW DFT in our DFT code, in periodic amorphous cells of about 72 metal atoms that a learned potential quenched and r²SCAN relaxed. r²SCAN found the structures, and the hybrids are single points there. DD-PBE0 has 1/ε∞ of exact exchange, and HISS is a double range-separated hybrid. Each site is an O that was chosen at random, apart from its cell's others. \"HSE06, relaxed\" is no single point, but has each structure converged again in HSE06. At each charge DFT relaxed starting structures about the site. Where a first round of those gave a form of the wanted sort, with an even number of electrons, a learned potential proposed more. The lowest form of that sort was taken, which needn't be the lowest in the cell. Where hops were searched, it then settled, step by step, into any lower minimum that it reaches with its charge kept, either over less than 0.2 eV or, if that minimum is no hop away, by a way no higher than its lowest hop. The film wasn't annealed about it. At −1 it's the ion N³⁻ at the chosen O's site, or within 2.5 Å of it. At 0 that N has one hole, and at +1 it's bonded to a neighbouring O, wherever the two then lie. A lone N with two holes, or one that is bonded to several O, wasn't searched. A single hole counts as trapped if two atoms have at least 0.45 of its spin in r²SCAN, by Hirshfeld's moments. r²SCAN tends to spread a hole, and to distort the film too little about it. It may find none where a hybrid would, and the hybrids' single points may bind one too weakly. That, or a missed form, would make the correlation energy U too low. A formation energy has the Fermi level at the same method's conduction edge, counts N from ½N₂ and O from ½O₂ at rest, and has Kumagai and Oba's correction for a charge's images. A level (q/q′) is the Fermi level at which those charges' lowest forms tie. Unless they say otherwise, levels are counted from the same method's conduction edge in the perfect cell, with its atoms at rest, so a positive one is in the band. The valence edge is that cell's highest filled level, and a level under it means that the holes would rather be in the band. Two charges' forms may lie at different places, and what is calculated from both then includes the energy of that move. A site that has no such form, as one that traps nothing, has no value. Two sites that lead to one form count once. The methods share their sites, so they can agree on a difference that is only the sites' scatter. At 30 sites of ten such defects in three compositions, r²SCAN's search was repeated with up to twice the starts and other random shakes. Of their 55 forms, 51 kept their energy within 0.05 eV. The other four differed by 0.3 to 0.5 eV (20 to 35% of r²SCAN's mean gap), two each way, so a search can miss a lower form. In cells four times as large, relaxed again in r²SCAN at the lower cutoff and with no new search, 55 formation energies moved by 0.13 eV, and 39 levels by 0.12 (root mean squares; both about 9% of that gap). Those of charged added O, of two holes and of two trapped electrons moved by up to 0.5. At the same structures, 16 r²SCAN levels differed in VASP by 0.04 eV, and 47 formation energies by 0.08 (root mean squares; 3 and 6% of that gap). From each method's conduction edge, 27 two-electron levels of added O, and of N, F or Cl in an O's place, lay on average 0.60 eV higher in r²SCAN than in the RPA with G₀W₀'s edge, and 0.42 higher in HSE06 (20 and 14% of G₀W₀'s gap). DD-PBE0's and HISS's differed from the RPA's by 2 and 4% of it (root mean squares). No energy or level of this defect in an amorphous film was compared with a measurement, so those and their trends with composition are unchecked. In crystals, the enthalpies of making Zn₃N₂, GaN and InN from their metals' oxides and N₂, with O₂ given off, were compared with measured ones, at 298 K and with r²SCAN's harmonic modes. HSE06's were 8% too low (0.39 eV for each N; a root mean square), which misses our bar of 0.2 eV, DD-PBE0's 8%, r²SCAN's 6% and HISS's 3%. HSE06's changes between metals were off by 22% of the measured changes, within our bar of 50%. In crystalline ZnO, the (0/−1) level's depth under the conduction edge was compared with a measured optical threshold. HSE06's was 45% too shallow (0.95 eV), which misses our bar of 0.3 eV, r²SCAN's 72%, DD-PBE0's 30% and HISS's 27%, though a threshold can overstate a level's depth. There HSE06 puts most of the neutral form's hole on N, as is observed. The level's change between oxides is unchecked. HSE06's gap of amorphous InGaZnO₄ is 21% under measured ones, and DD-PBE0's and HISS's are 8 to 9% over."], "members": [{"member": "In:Ga:Zn = 0:1:2, cooled at 30 K/ps", "note": "Over 14 of 14 sites, with a standard error of about 0.05.", "r²SCAN": 4.43, "HSE06": 4.59, "DD-PBE0": 4.63, "HISS": 4.71, "HSE06, relaxed": 4.58}, {"member": "In:Ga:Zn = 1:1:2, cooled at 30 K/ps", "note": "Over 15 of 16 sites, with a standard error of about 0.05.", "r²SCAN": 4.52, "HSE06": 4.67, "DD-PBE0": 4.69, "HISS": 4.78, "HSE06, relaxed": 4.65}, {"member": "In:Ga:Zn = 2:1:2, cooled at 10 K/ps", "note": "Over 12 of 14 sites, with a standard error of about 0.04.", "r²SCAN": 4.63, "HSE06": 4.73, "DD-PBE0": 4.74, "HISS": 4.84, "HSE06, relaxed": 4.72}, {"member": "In:Ga:Zn = 3:1:2, cooled at 10 K/ps", "note": "Over 13 of 14 sites, with a standard error of about 0.04.", "r²SCAN": 4.61, "HSE06": 4.69, "DD-PBE0": 4.69, "HISS": 4.78, "HSE06, relaxed": 4.69}], "agreement": {"margin": 0.08, "all methods": {"on_each_member's_sign": {"agree": 4, "disagree": 0}, "on_each_pair's_order": {"agree": 1, "disagree": 0, "too_close_to_tell": 5}}, "HSE06 against r²SCAN": {"on_each_member's_sign": {"agree": 4, "disagree": 0}, "on_each_pair's_order": {"agree": 2, "disagree": 0, "too_close_to_tell": 4}, "mean_difference": 0.123, "mean_absolute_difference_as_percent_of_the_mean_size": 2.7, "mean_absolute_difference_in_changes_between_members_as_percent_of_their_mean_size": 42.0}, "DD-PBE0 against r²SCAN": {"on_each_member's_sign": {"agree": 4, "disagree": 0}, "on_each_pair's_order": {"agree": 1, "disagree": 0, "too_close_to_tell": 5}, "mean_difference": 0.14, "mean_absolute_difference_as_percent_of_the_mean_size": 3.1, "mean_absolute_difference_in_changes_between_members_as_percent_of_their_mean_size": 60.9}, "HISS against r²SCAN": {"on_each_member's_sign": {"agree": 4, "disagree": 0}, "on_each_pair's_order": {"agree": 1, "disagree": 0, "too_close_to_tell": 5}, "mean_difference": 0.23, "mean_absolute_difference_as_percent_of_the_mean_size": 5.1, "mean_absolute_difference_in_changes_between_members_as_percent_of_their_mean_size": 55.1}, "HSE06, relaxed against r²SCAN": {"on_each_member's_sign": {"agree": 4, "disagree": 0}, "on_each_pair's_order": {"agree": 2, "disagree": 0, "too_close_to_tell": 4}, "mean_difference": 0.113, "mean_absolute_difference_as_percent_of_the_mean_size": 2.5, "mean_absolute_difference_in_changes_between_members_as_percent_of_their_mean_size": 36.2}}}, {"quantity": "the mean over sites of the formation energy at charge −1, in eV", "methods_and_checks": ["Plane-wave PAW DFT in our DFT code, in periodic amorphous cells of about 72 metal atoms that a learned potential quenched and r²SCAN relaxed. r²SCAN found the structures, and the hybrids are single points there. DD-PBE0 has 1/ε∞ of exact exchange, and HISS is a double range-separated hybrid. Each site is an O that was chosen at random, apart from its cell's others. \"HSE06, relaxed\" is no single point, but has each structure converged again in HSE06. At each charge DFT relaxed starting structures about the site. Where a first round of those gave a form of the wanted sort, with an even number of electrons, a learned potential proposed more. The lowest form of that sort was taken, which needn't be the lowest in the cell. Where hops were searched, it then settled, step by step, into any lower minimum that it reaches with its charge kept, either over less than 0.2 eV or, if that minimum is no hop away, by a way no higher than its lowest hop. The film wasn't annealed about it. At −1 it's the ion N³⁻ at the chosen O's site, or within 2.5 Å of it. At 0 that N has one hole, and at +1 it's bonded to a neighbouring O, wherever the two then lie. A lone N with two holes, or one that is bonded to several O, wasn't searched. A single hole counts as trapped if two atoms have at least 0.45 of its spin in r²SCAN, by Hirshfeld's moments. r²SCAN tends to spread a hole, and to distort the film too little about it. It may find none where a hybrid would, and the hybrids' single points may bind one too weakly. That, or a missed form, would make the correlation energy U too low. A formation energy has the Fermi level at the same method's conduction edge, counts N from ½N₂ and O from ½O₂ at rest, and has Kumagai and Oba's correction for a charge's images. A level (q/q′) is the Fermi level at which those charges' lowest forms tie. Unless they say otherwise, levels are counted from the same method's conduction edge in the perfect cell, with its atoms at rest, so a positive one is in the band. The valence edge is that cell's highest filled level, and a level under it means that the holes would rather be in the band. Two charges' forms may lie at different places, and what is calculated from both then includes the energy of that move. A site that has no such form, as one that traps nothing, has no value. Two sites that lead to one form count once. The methods share their sites, so they can agree on a difference that is only the sites' scatter. At 30 sites of ten such defects in three compositions, r²SCAN's search was repeated with up to twice the starts and other random shakes. Of their 55 forms, 51 kept their energy within 0.05 eV. The other four differed by 0.3 to 0.5 eV (20 to 35% of r²SCAN's mean gap), two each way, so a search can miss a lower form. In cells four times as large, relaxed again in r²SCAN at the lower cutoff and with no new search, 55 formation energies moved by 0.13 eV, and 39 levels by 0.12 (root mean squares; both about 9% of that gap). Those of charged added O, of two holes and of two trapped electrons moved by up to 0.5. At the same structures, 16 r²SCAN levels differed in VASP by 0.04 eV, and 47 formation energies by 0.08 (root mean squares; 3 and 6% of that gap). From each method's conduction edge, 27 two-electron levels of added O, and of N, F or Cl in an O's place, lay on average 0.60 eV higher in r²SCAN than in the RPA with G₀W₀'s edge, and 0.42 higher in HSE06 (20 and 14% of G₀W₀'s gap). DD-PBE0's and HISS's differed from the RPA's by 2 and 4% of it (root mean squares). No energy or level of this defect in an amorphous film was compared with a measurement, so those and their trends with composition are unchecked. In crystals, the enthalpies of making Zn₃N₂, GaN and InN from their metals' oxides and N₂, with O₂ given off, were compared with measured ones, at 298 K and with r²SCAN's harmonic modes. HSE06's were 8% too low (0.39 eV for each N; a root mean square), which misses our bar of 0.2 eV, DD-PBE0's 8%, r²SCAN's 6% and HISS's 3%. HSE06's changes between metals were off by 22% of the measured changes, within our bar of 50%. In crystalline ZnO, the (0/−1) level's depth under the conduction edge was compared with a measured optical threshold. HSE06's was 45% too shallow (0.95 eV), which misses our bar of 0.3 eV, r²SCAN's 72%, DD-PBE0's 30% and HISS's 27%, though a threshold can overstate a level's depth. There HSE06 puts most of the neutral form's hole on N, as is observed. The level's change between oxides is unchecked. HSE06's gap of amorphous InGaZnO₄ is 21% under measured ones, and DD-PBE0's and HISS's are 8 to 9% over."], "members": [{"member": "In:Ga:Zn = 0:1:2, cooled at 30 K/ps", "note": "Over 14 of 14 sites, with a standard error of about 0.09.", "r²SCAN": 3.71, "HSE06": 3.46, "DD-PBE0": 3.01, "HISS": 3.3, "HSE06, relaxed": 3.44}, {"member": "In:Ga:Zn = 1:1:2, cooled at 30 K/ps", "note": "Over 16 of 16 sites, with a standard error of about 0.07.", "r²SCAN": 3.86, "HSE06": 3.63, "DD-PBE0": 3.25, "HISS": 3.47, "HSE06, relaxed": 3.6}, {"member": "In:Ga:Zn = 2:1:2, cooled at 10 K/ps", "note": "Over 13 of 14 sites, with a standard error of about 0.08.", "r²SCAN": 4.19, "HSE06": 3.96, "DD-PBE0": 3.62, "HISS": 3.77, "HSE06, relaxed": 3.92}, {"member": "In:Ga:Zn = 3:1:2, cooled at 10 K/ps", "note": "Over 13 of 14 sites, with a standard error of about 0.13.", "r²SCAN": 4.33, "HSE06": 4.1, "DD-PBE0": 3.78, "HISS": 3.91, "HSE06, relaxed": 4.06}], "agreement": {"margin": 0.19, "all methods": {"on_each_member's_sign": {"agree": 4, "disagree": 0}, "on_each_pair's_order": {"agree": 4, "disagree": 0, "too_close_to_tell": 2}}, "HSE06 against r²SCAN": {"on_each_member's_sign": {"agree": 4, "disagree": 0}, "on_each_pair's_order": {"agree": 4, "disagree": 0, "too_close_to_tell": 2}, "mean_difference": -0.235, "mean_absolute_difference_as_percent_of_the_mean_size": 5.8, "mean_absolute_difference_in_changes_between_members_as_percent_of_their_mean_size": 2.7}, "DD-PBE0 against r²SCAN": {"on_each_member's_sign": {"agree": 4, "disagree": 0}, "on_each_pair's_order": {"agree": 4, "disagree": 0, "too_close_to_tell": 2}, "mean_difference": -0.608, "mean_absolute_difference_as_percent_of_the_mean_size": 15.1, "mean_absolute_difference_in_changes_between_members_as_percent_of_their_mean_size": 22.4}, "HISS against r²SCAN": {"on_each_member's_sign": {"agree": 4, "disagree": 0}, "on_each_pair's_order": {"agree": 4, "disagree": 0, "too_close_to_tell": 2}, "mean_difference": -0.41, "mean_absolute_difference_as_percent_of_the_mean_size": 10.2, "mean_absolute_difference_in_changes_between_members_as_percent_of_their_mean_size": 4.6}, "HSE06, relaxed against r²SCAN": {"on_each_member's_sign": {"agree": 4, "disagree": 0}, "on_each_pair's_order": {"agree": 4, "disagree": 0, "too_close_to_tell": 2}, "mean_difference": -0.268, "mean_absolute_difference_as_percent_of_the_mean_size": 6.7, "mean_absolute_difference_in_changes_between_members_as_percent_of_their_mean_size": 1.4}}}, {"quantity": "the mean over sites of the energy of filling the same site's vacancy from ½N₂, from charge 0 to −1, with electrons at the conduction edge, in eV", "methods_and_checks": ["Plane-wave PAW DFT in our DFT code, in periodic amorphous cells of about 72 metal atoms that a learned potential quenched and r²SCAN relaxed. r²SCAN found the structures, and the hybrids are single points there. DD-PBE0 has 1/ε∞ of exact exchange, and HISS is a double range-separated hybrid. Each site is an O that was chosen at random, apart from its cell's others. \"HSE06, relaxed\" is no single point, but has each structure converged again in HSE06. At each charge DFT relaxed starting structures about the site. Where a first round of those gave a form of the wanted sort, with an even number of electrons, a learned potential proposed more. The lowest form of that sort was taken, which needn't be the lowest in the cell. Where hops were searched, it then settled, step by step, into any lower minimum that it reaches with its charge kept, either over less than 0.2 eV or, if that minimum is no hop away, by a way no higher than its lowest hop. The film wasn't annealed about it. At −1 it's the ion N³⁻ at the chosen O's site, or within 2.5 Å of it. At 0 that N has one hole, and at +1 it's bonded to a neighbouring O, wherever the two then lie. A lone N with two holes, or one that is bonded to several O, wasn't searched. A single hole counts as trapped if two atoms have at least 0.45 of its spin in r²SCAN, by Hirshfeld's moments. r²SCAN tends to spread a hole, and to distort the film too little about it. It may find none where a hybrid would, and the hybrids' single points may bind one too weakly. That, or a missed form, would make the correlation energy U too low. A formation energy has the Fermi level at the same method's conduction edge, counts N from ½N₂ and O from ½O₂ at rest, and has Kumagai and Oba's correction for a charge's images. A level (q/q′) is the Fermi level at which those charges' lowest forms tie. Unless they say otherwise, levels are counted from the same method's conduction edge in the perfect cell, with its atoms at rest, so a positive one is in the band. The valence edge is that cell's highest filled level, and a level under it means that the holes would rather be in the band. Two charges' forms may lie at different places, and what is calculated from both then includes the energy of that move. A site that has no such form, as one that traps nothing, has no value. Two sites that lead to one form count once. The methods share their sites, so they can agree on a difference that is only the sites' scatter. At 30 sites of ten such defects in three compositions, r²SCAN's search was repeated with up to twice the starts and other random shakes. Of their 55 forms, 51 kept their energy within 0.05 eV. The other four differed by 0.3 to 0.5 eV (20 to 35% of r²SCAN's mean gap), two each way, so a search can miss a lower form. In cells four times as large, relaxed again in r²SCAN at the lower cutoff and with no new search, 55 formation energies moved by 0.13 eV, and 39 levels by 0.12 (root mean squares; both about 9% of that gap). Those of charged added O, of two holes and of two trapped electrons moved by up to 0.5. At the same structures, 16 r²SCAN levels differed in VASP by 0.04 eV, and 47 formation energies by 0.08 (root mean squares; 3 and 6% of that gap). From each method's conduction edge, 27 two-electron levels of added O, and of N, F or Cl in an O's place, lay on average 0.60 eV higher in r²SCAN than in the RPA with G₀W₀'s edge, and 0.42 higher in HSE06 (20 and 14% of G₀W₀'s gap). DD-PBE0's and HISS's differed from the RPA's by 2 and 4% of it (root mean squares). No energy or level of this defect in an amorphous film was compared with a measurement, so those and their trends with composition are unchecked. In crystals, the enthalpies of making Zn₃N₂, GaN and InN from their metals' oxides and N₂, with O₂ given off, were compared with measured ones, at 298 K and with r²SCAN's harmonic modes. HSE06's were 8% too low (0.39 eV for each N; a root mean square), which misses our bar of 0.2 eV, DD-PBE0's 8%, r²SCAN's 6% and HISS's 3%. HSE06's changes between metals were off by 22% of the measured changes, within our bar of 50%. In crystalline ZnO, the (0/−1) level's depth under the conduction edge was compared with a measured optical threshold. HSE06's was 45% too shallow (0.95 eV), which misses our bar of 0.3 eV, r²SCAN's 72%, DD-PBE0's 30% and HISS's 27%, though a threshold can overstate a level's depth. There HSE06 puts most of the neutral form's hole on N, as is observed. The level's change between oxides is unchecked. HSE06's gap of amorphous InGaZnO₄ is 21% under measured ones, and DD-PBE0's and HISS's are 8 to 9% over."], "members": [{"member": "In:Ga:Zn = 0:1:2, cooled at 30 K/ps", "note": "Over 12 of 14 sites, with a standard error of about 0.13.", "r²SCAN": 0.03, "HSE06": -0.06, "DD-PBE0": -0.61, "HISS": -0.6, "HSE06, relaxed": -0.07}, {"member": "In:Ga:Zn = 1:1:2, cooled at 30 K/ps", "note": "Over 13 of 16 sites, with a standard error of about 0.14.", "r²SCAN": 0.35, "HSE06": 0.27, "DD-PBE0": -0.19, "HISS": -0.38, "HSE06, relaxed": 0.24}, {"member": "In:Ga:Zn = 2:1:2, cooled at 10 K/ps", "note": "Over 12 of 14 sites, with a standard error of about 0.14.", "r²SCAN": 0.42, "HSE06": 0.4, "DD-PBE0": 0.02, "HISS": -0.23, "HSE06, relaxed": 0.37}, {"member": "In:Ga:Zn = 3:1:2, cooled at 10 K/ps", "note": "Over 8 of 14 sites, with a standard error of about 0.13. Those that have it needn't be typical.", "r²SCAN": 1.03, "HSE06": 1.06, "DD-PBE0": 0.7, "HISS": 0.49, "HSE06, relaxed": 1.01}], "agreement": {"margin": 0.2, "all methods": {"on_each_member's_sign": {"agree": 1, "disagree": 2, "too_close_to_tell": 1}, "on_each_pair's_order": {"agree": 5, "disagree": 0, "too_close_to_tell": 1}}, "HSE06 against r²SCAN": {"on_each_member's_sign": {"agree": 3, "disagree": 0, "too_close_to_tell": 1}, "on_each_pair's_order": {"agree": 5, "disagree": 0, "too_close_to_tell": 1}, "mean_difference": -0.04, "mean_absolute_difference_as_percent_of_the_mean_size": 12.0, "mean_absolute_difference_in_changes_between_members_as_percent_of_their_mean_size": 13.7}, "DD-PBE0 against r²SCAN": {"on_each_member's_sign": {"agree": 1, "disagree": 0, "too_close_to_tell": 3}, "on_each_pair's_order": {"agree": 5, "disagree": 0, "too_close_to_tell": 1}, "mean_difference": -0.478, "mean_absolute_difference_as_percent_of_the_mean_size": 104.4, "mean_absolute_difference_in_changes_between_members_as_percent_of_their_mean_size": 34.9}, "HISS against r²SCAN": {"on_each_member's_sign": {"agree": 1, "disagree": 2, "too_close_to_tell": 1}, "on_each_pair's_order": {"agree": 5, "disagree": 0, "too_close_to_tell": 1}, "mean_difference": -0.637, "mean_absolute_difference_as_percent_of_the_mean_size": 139.3, "mean_absolute_difference_in_changes_between_members_as_percent_of_their_mean_size": 19.2}, "HSE06, relaxed against r²SCAN": {"on_each_member's_sign": {"agree": 3, "disagree": 0, "too_close_to_tell": 1}, "on_each_pair's_order": {"agree": 5, "disagree": 0, "too_close_to_tell": 1}, "mean_difference": -0.07, "mean_absolute_difference_as_percent_of_the_mean_size": 15.3, "mean_absolute_difference_in_changes_between_members_as_percent_of_their_mean_size": 10.4}}}, {"quantity": "the mean over sites of the energy of filling the same site's vacancy from ½N₂, from charge +2 to −1, with electrons at the conduction edge, in eV", "methods_and_checks": ["Plane-wave PAW DFT in our DFT code, in periodic amorphous cells of about 72 metal atoms that a learned potential quenched and r²SCAN relaxed. r²SCAN found the structures, and the hybrids are single points there. DD-PBE0 has 1/ε∞ of exact exchange, and HISS is a double range-separated hybrid. Each site is an O that was chosen at random, apart from its cell's others. \"HSE06, relaxed\" is no single point, but has each structure converged again in HSE06. At each charge DFT relaxed starting structures about the site. Where a first round of those gave a form of the wanted sort, with an even number of electrons, a learned potential proposed more. The lowest form of that sort was taken, which needn't be the lowest in the cell. Where hops were searched, it then settled, step by step, into any lower minimum that it reaches with its charge kept, either over less than 0.2 eV or, if that minimum is no hop away, by a way no higher than its lowest hop. The film wasn't annealed about it. At −1 it's the ion N³⁻ at the chosen O's site, or within 2.5 Å of it. At 0 that N has one hole, and at +1 it's bonded to a neighbouring O, wherever the two then lie. A lone N with two holes, or one that is bonded to several O, wasn't searched. A single hole counts as trapped if two atoms have at least 0.45 of its spin in r²SCAN, by Hirshfeld's moments. r²SCAN tends to spread a hole, and to distort the film too little about it. It may find none where a hybrid would, and the hybrids' single points may bind one too weakly. That, or a missed form, would make the correlation energy U too low. A formation energy has the Fermi level at the same method's conduction edge, counts N from ½N₂ and O from ½O₂ at rest, and has Kumagai and Oba's correction for a charge's images. A level (q/q′) is the Fermi level at which those charges' lowest forms tie. Unless they say otherwise, levels are counted from the same method's conduction edge in the perfect cell, with its atoms at rest, so a positive one is in the band. The valence edge is that cell's highest filled level, and a level under it means that the holes would rather be in the band. Two charges' forms may lie at different places, and what is calculated from both then includes the energy of that move. A site that has no such form, as one that traps nothing, has no value. Two sites that lead to one form count once. The methods share their sites, so they can agree on a difference that is only the sites' scatter. At 30 sites of ten such defects in three compositions, r²SCAN's search was repeated with up to twice the starts and other random shakes. Of their 55 forms, 51 kept their energy within 0.05 eV. The other four differed by 0.3 to 0.5 eV (20 to 35% of r²SCAN's mean gap), two each way, so a search can miss a lower form. In cells four times as large, relaxed again in r²SCAN at the lower cutoff and with no new search, 55 formation energies moved by 0.13 eV, and 39 levels by 0.12 (root mean squares; both about 9% of that gap). Those of charged added O, of two holes and of two trapped electrons moved by up to 0.5. At the same structures, 16 r²SCAN levels differed in VASP by 0.04 eV, and 47 formation energies by 0.08 (root mean squares; 3 and 6% of that gap). From each method's conduction edge, 27 two-electron levels of added O, and of N, F or Cl in an O's place, lay on average 0.60 eV higher in r²SCAN than in the RPA with G₀W₀'s edge, and 0.42 higher in HSE06 (20 and 14% of G₀W₀'s gap). DD-PBE0's and HISS's differed from the RPA's by 2 and 4% of it (root mean squares). No energy or level of this defect in an amorphous film was compared with a measurement, so those and their trends with composition are unchecked. In crystals, the enthalpies of making Zn₃N₂, GaN and InN from their metals' oxides and N₂, with O₂ given off, were compared with measured ones, at 298 K and with r²SCAN's harmonic modes. HSE06's were 8% too low (0.39 eV for each N; a root mean square), which misses our bar of 0.2 eV, DD-PBE0's 8%, r²SCAN's 6% and HISS's 3%. HSE06's changes between metals were off by 22% of the measured changes, within our bar of 50%. In crystalline ZnO, the (0/−1) level's depth under the conduction edge was compared with a measured optical threshold. HSE06's was 45% too shallow (0.95 eV), which misses our bar of 0.3 eV, r²SCAN's 72%, DD-PBE0's 30% and HISS's 27%, though a threshold can overstate a level's depth. There HSE06 puts most of the neutral form's hole on N, as is observed. The level's change between oxides is unchecked. HSE06's gap of amorphous InGaZnO₄ is 21% under measured ones, and DD-PBE0's and HISS's are 8 to 9% over."], "members": [{"member": "In:Ga:Zn = 0:1:2, cooled at 30 K/ps", "note": "Over 12 of 14 sites, with a standard error of about 0.20.", "r²SCAN": -0.37, "HSE06": -1.01, "DD-PBE0": -2.55, "HISS": -2.21, "HSE06, relaxed": -1.05}, {"member": "In:Ga:Zn = 1:1:2, cooled at 30 K/ps", "note": "Over 13 of 16 sites, with a standard error of about 0.16.", "r²SCAN": 0.33, "HSE06": -0.18, "DD-PBE0": -1.46, "HISS": -1.43, "HSE06, relaxed": -0.26}, {"member": "In:Ga:Zn = 2:1:2, cooled at 10 K/ps", "note": "Over 13 of 14 sites, with a standard error of about 0.22.", "r²SCAN": 0.94, "HSE06": 0.56, "DD-PBE0": -0.53, "HISS": -0.66}, {"member": "In:Ga:Zn = 3:1:2, cooled at 10 K/ps", "note": "Over 8 of 14 sites, with a standard error of about 0.35. Those that have it needn't be typical.", "r²SCAN": 1.41, "HSE06": 1.09, "DD-PBE0": 0.07, "HISS": -0.07, "HSE06, relaxed": 0.98}], "agreement": {"margin": 0.49, "all methods": {"on_each_member's_sign": {"agree": 0, "disagree": 1, "too_close_to_tell": 3}, "on_each_pair's_order": {"agree": 5, "disagree": 0, "too_close_to_tell": 1}}, "HSE06 against r²SCAN": {"on_each_member's_sign": {"agree": 2, "disagree": 0, "too_close_to_tell": 2}, "on_each_pair's_order": {"agree": 5, "disagree": 0, "too_close_to_tell": 1}, "mean_difference": -0.462, "mean_absolute_difference_as_percent_of_the_mean_size": 60.7, "mean_absolute_difference_in_changes_between_members_as_percent_of_their_mean_size": 18.3}, "DD-PBE0 against r²SCAN": {"on_each_member's_sign": {"agree": 0, "disagree": 1, "too_close_to_tell": 3}, "on_each_pair's_order": {"agree": 5, "disagree": 0, "too_close_to_tell": 1}, "mean_difference": -1.69, "mean_absolute_difference_as_percent_of_the_mean_size": 222.3, "mean_absolute_difference_in_changes_between_members_as_percent_of_their_mean_size": 47.7}, "HISS against r²SCAN": {"on_each_member's_sign": {"agree": 0, "disagree": 1, "too_close_to_tell": 3}, "on_each_pair's_order": {"agree": 5, "disagree": 0, "too_close_to_tell": 1}, "mean_difference": -1.67, "mean_absolute_difference_as_percent_of_the_mean_size": 219.0, "mean_absolute_difference_in_changes_between_members_as_percent_of_their_mean_size": 20.8}, "HSE06, relaxed against r²SCAN": {"on_each_member's_sign": {"agree": 1, "disagree": 0, "too_close_to_tell": 2}, "on_each_pair's_order": {"agree": 3, "disagree": 0}, "mean_difference": -0.567, "mean_absolute_difference_as_percent_of_the_mean_size": 80.6, "mean_absolute_difference_in_changes_between_members_as_percent_of_their_mean_size": 14.0}}}]}